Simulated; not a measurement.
{"kind": "a ferroelectric domain wall in a random alloy", "material": "Zn₀.₉₁₇Mg₀.₀₈₃O", "phase": "wurtzite (P6₃mc), whose non-polar parent has flat hexagonal layers. That phase is assumed, and needn't be the stable one, nor switch in practice", "condition": "on its own relaxed lattice", "wall": "180° wall on (21-30), an IDB* with a kink every 2½ cells, whose step moves those kinks", "method": "Plane-wave PAW DFT at 0 K, with no applied field and no zero-point energy, in the DFT code, whose builds are named with the runs below. The main method is r²SCAN+rVV10, on whose forces the structures were relaxed. The periodic cell has 216 sites and two walls, and is 29 Å long. It holds one random arrangement (number 2), with the guests spread evenly over the planes, and its lattice is the single domain's, relaxed in the host's shape. The wall's energy is the mean of four walls, from two cells in which the domains have changed places, so that the alloy's local preference for either domain cancels. One wall was then put at four places, 1.1 Å apart, which climbing elastic bands join. The learned potential PET-MAD proposed starts and steps. It relaxed 6 shaken copies of each single domain, 11 of each place of the wall and several starting paths for each band, and DFT tried the lowest. A copy of a single domain in which a row had reversed wasn't counted, though in a rich alloy one can be lower. The values in r²SCAN, PBEsol, LDA and HSE06 are single points on the main method's structures, stretched as each one's lattice of the pure host is, which tend to agree better than separate relaxations would. In a rich alloy the pure host's stretch leaves the other methods under stress. The DFT code's energies are on a shifted 2×2×1 k-mesh, at a cutoff of 540 eV (510 in HSE06). Its search for lower electronic states was on for each of those points, which were closed shells, without spin. Each step reverses only two columns, so its barrier goes by the few cations in those, and no mean is given.", "numerical_checks": "One arrangement in a small cell is only a sample. Along one series of AlScN the wall's energy strayed from a smooth trend by up to about 20%. Barriers hold only for the cell that is named, since in AlN eight lone defects' effects on one changed by 100% of their mean size, on average, in a cell of twice the area.", "series": ["The 180° wall on (21-30), an IDB* with a kink every 2½ cells, whose step moves those kinks, in ZnO alloyed with Mg, in arrangement 2, changing the share of its Zn that is replaced", "The 180° wall on (21-30), an IDB* with a kink every 2½ cells, whose step moves those kinks, in ZnO with about 8% of its Zn replaced, in arrangement 2, changing the guests"], "lab_check": "No measured barrier or binding energy was found, nor any directly measured wall energy, so those are unchecked. The main method met five of six marks on walls' structure and gap, which were set beforehand. At GaN's (10-10) wall one domain's Ga layers lie 7.5 pm along c from the other's N layers, against a measured 8 ± 1 (7% less), and the wall expands by 4.7 pm, against 0 ± 4, which is the miss (1.7% of the planes' spacing; Labat et al., doi:10.1021/acsnano.5b03857). That plane is lower than (11-20), as is seen. The gap there is unchanged within 0.4%, where luminescence suggests a fall of 0.55% (arXiv:1607.04036). That met its mark only barely, so small changes of a gap shouldn't be trusted. In GaN with 31% Sc, the steps between facing columns are 2% larger for the metals, and 15% smaller for N, than those imaged in a film that its authors modelled at that share (arXiv:2312.08645).", "wall_energy_mJ_per_m2": {"r²SCAN+rVV10": 205, "r²SCAN": 186, "PBEsol": 181, "LDA": 209, "HSE06": 162}, "agreement": "The methods agree on the sign of the wall's energy, and span 22% of the largest value.", "frame": "The wall lies in the xy plane, with the domain A above it and B below, and a step moves it upwards, so that B grows. From the non-polar parent, A's cations are shifted against its anions towards +x, and B's towards −x, and at a 90° wall both towards +z as well. A row is a line of atoms along x.", "steps": [{"band": 1, "cations_in_the_rows_that_reverse": {"Zn": 4}, "barrier_upwards_and_downwards_eV": {"r²SCAN+rVV10": [0.481, 0.479], "r²SCAN": [0.477, 0.475], "PBEsol": [0.473, 0.471], "LDA": [0.514, 0.512], "HSE06": [0.475, 0.474]}}, {"band": 2, "cations_in_the_rows_that_reverse": {"Mg": 1, "Zn": 3}, "barrier_upwards_and_downwards_eV": {"r²SCAN+rVV10": [0.486, 0.479], "r²SCAN": [0.481, 0.474], "PBEsol": [0.473, 0.464], "LDA": [0.513, 0.504], "HSE06": [0.479, 0.473]}}, {"band": 3, "cations_in_the_rows_that_reverse": {"Zn": 4}, "barrier_upwards_and_downwards_eV": {"r²SCAN+rVV10": [0.464, 0.478], "r²SCAN": [0.46, 0.474], "PBEsol": [0.461, 0.469], "LDA": [0.507, 0.51], "HSE06": [0.462, 0.474]}}], "in_r²SCAN+rVV10": {"lattice_Å": {"a": 3.229, "c": 5.187}, "shift_between_the_domains_as_a_share_of_the_pure_host's": 0.992, "wall's_area_in_the_cell_Å2": 88.6, "pure_host's_wall_energy_mJ_per_m2": 209, "bonds_and_charges": {"about": "An ion's neighbours are the counter-ions within 1.27 times the mean of its three shortest bonds.", "in_a_single_domain": {"Zn": {"ions_by_number_of_neighbours": {"4": 99}, "shortest_mean_longest_bond_Å": [1.96, 1.968, 1.98], "least_and_most_Bader_charge": [1.28, 1.29]}, "O": {"least_and_most_Bader_charge": [-1.49, -1.29]}, "Mg": {"ions_by_number_of_neighbours": {"4": 9}, "shortest_mean_longest_bond_Å": [1.952, 1.958, 1.968], "least_and_most_Bader_charge": [1.74, 1.74]}}, "within_2.9_Å_of_the_walls": {"Zn": {"ions_by_number_of_neighbours": {"4": 44}, "shortest_mean_longest_bond_Å": [1.93, 1.966, 2.036], "least_and_most_Bader_charge": [1.28, 1.29]}, "O": {"least_and_most_Bader_charge": [-1.5, -1.29]}, "Mg": {"ions_by_number_of_neighbours": {"4": 4}, "shortest_mean_longest_bond_Å": [1.936, 1.954, 1.994], "least_and_most_Bader_charge": [1.74, 1.74]}}}}, "gap_on_the_k-mesh,_which_misses_Γ,_in_a_single_domain_and_with_the_walls_eV": {"r²SCAN+rVV10": [2.22, 2.24], "HSE06": [3.47, 3.48]}, "structure_in_r²SCAN+rVV10": {"about": "The atoms within 2.9 Å of the plane where the domains were joined, in Å.", "cell": [[10.375, 0.0, 0.0], [0.0, 8.542, 0.0], [0.003, 3.046, 28.685]], "atoms": ["Mg -0.334 2.442 -2.859", "O 2.856 2.444 -2.863", "Zn 4.833 2.436 -2.851", "O 8.078 2.446 -2.864", "Zn 2.247 4.281 -2.497", "O 0.275 4.266 -2.502", "Zn 7.433 4.264 -2.500", "O 5.461 4.267 -2.507", "Zn -0.331 7.948 -1.783", "O 2.876 7.929 -1.797", "Zn 4.850 7.940 -1.780", "O 8.065 7.931 -1.798", "Zn 2.274 1.208 -1.475", "O 0.246 1.231 -1.463", "Zn 7.472 1.217 -1.486", "O 5.449 1.222 -1.459", "Zn -0.298 4.914 -0.752", "O 2.858 4.890 -0.750", "Zn 4.886 4.906 -0.759", "O 8.041 4.893 -0.758", "Zn 2.291 6.703 -0.395", "O 0.262 6.724 -0.385", "Zn 7.482 6.705 -0.402", "O 5.450 6.715 -0.389", "Mg 0.307 1.830 0.395", "O 2.300 1.824 0.396", "Zn 5.507 1.839 0.402", "O 7.540 1.823 0.388", "Zn 2.896 3.626 0.756", "O -0.260 3.647 0.748", "Zn 8.084 3.649 0.759", "O 4.924 3.647 0.750", "Zn 0.303 7.328 1.489", "O 2.334 7.323 1.466", "Zn 5.490 7.325 1.477", "O 7.516 7.320 1.463", "Zn 2.932 0.607 1.782", "O -0.279 0.613 1.799", "Zn 8.121 0.594 1.800", "O 4.905 0.612 1.791", "Zn 0.339 4.266 2.496", "O 2.315 4.265 2.505", "Zn 5.531 4.273 2.492", "O 7.502 4.263 2.511", "Zn 2.929 6.095 2.852", "O -0.284 6.092 2.868", "Zn 8.116 6.095 2.851", "O 4.903 6.094 2.862"]}, "run_times": ["r²SCAN+rVV10 relaxation of the unit cell, with starts or steps proposed by the learned potential PET-MAD, and its Berry phases (4 atoms): 22 s on 8 vCPUs (AMD EPYC).", "r²SCAN+rVV10 relaxations and elastic bands of a clean wall in the DFT code, with starts or steps proposed by the learned potential PET-MAD (108 atoms): 1,025 s on 8 vCPUs (AMD EPYC).", "r²SCAN+rVV10 single points, with a search for lower electronic states (108 atoms): 145 s on 8 vCPUs (AMD EPYC).", "r²SCAN+rVV10 relaxations of the alloy's two single domains, in the DFT code, with starts or steps proposed by the learned potential PET-MAD (216 atoms): 470 s on 16 vCPUs (AMD EPYC 9755).", "r²SCAN+rVV10 relaxations of the alloy with the wall at one place, in the DFT code, with starts or steps proposed by the learned potential PET-MAD, 5 runs (216 atoms): 164 to 519 s each on 16 vCPUs (AMD EPYC, Intel Xeon).", "r²SCAN+rVV10 elastic bands of one step of the wall, in the DFT code, with starts or steps proposed by the learned potential PET-MAD, 3 runs (216 atoms): 1,610 to 2,255 s each on 16 vCPUs (Intel Xeon).", "r²SCAN+rVV10 single points, with a search for lower electronic states (216 atoms): 1,588 s on 16 vCPUs (Intel Xeon).", "r²SCAN relaxation of the unit cell, with starts or steps proposed by the learned potential PET-MAD, and its Berry phases (4 atoms): 23 s on 8 vCPUs (AMD EPYC).", "r²SCAN single points, with a search for lower electronic states (216 atoms): 1,144 s on 16 vCPUs (Intel Xeon).", "PBEsol relaxation of the unit cell, with starts or steps proposed by the learned potential PET-MAD, and its Berry phases (4 atoms): 19 s on 8 vCPUs (AMD EPYC).", "PBEsol single points, with a search for lower electronic states (216 atoms): 355 s on 16 vCPUs (AMD EPYC).", "LDA relaxation of the unit cell, with starts or steps proposed by the learned potential PET-MAD, and its Berry phases (4 atoms): 22 s on 8 vCPUs (AMD EPYC).", "LDA single points, with a search for lower electronic states (216 atoms): 557 s on 16 vCPUs (Intel Xeon).", "HSE06 relaxation of the unit cell, with starts or steps proposed by the learned potential PET-MAD (4 atoms): 25 s on 8 vCPUs (AMD EPYC).", "HSE06 single points, with a search for lower electronic states (216 atoms): 6,334 s on 32 vCPUs (Intel Xeon)."]}